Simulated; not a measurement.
{"formula": "C17H18OS2", "space_group": "Iba2", "property": "electric field gradients and quadrupole couplings", "method": {"name": "r²SCAN+rVV10", "program": "dft", "known_error": "In our tests on 74 crystals, 83 quadrupole couplings of various elements lay typically 10% from the measured ones, and within 25% four times in five, though small ones can be far off."}, "notes": ["The gradients are for atoms at rest. Vzz is the tensor's principal value of largest size. A coupling is the size of eQVzz/h, for the isotope's tabulated quadrupole moment Q (Stone, IAEA, INDC(NDS)-0833, 2021). A site's number counts its element's sites in the structure's order.", "Our tests had no ²H. Where water or a CH₃, NH₃ or NH₄ group turns, a measured coupling is an average, and can be far smaller.", "The remaining notes are on the crystal's structure and ground state.", "In a crystal of molecules, the gap in r²SCAN+rVV10 was typically 35 to 45% narrower than by G₀W₀ in our tests."], "structure": {"cell": {"a": 8.242, "b": 18.806, "c": 9.752}, "sites": [["C", "4a", 0, 0, 0], ["C", "8c", 0.0258, 0.0676, 0.0803], ["C", "8c", 0.0727, 0.4029, 0.7712], ["C", "8c", 0.0817, 0.3317, 0.7331], ["C", "8c", 0.1154, 0.1248, 0.0028], ["C", "8c", 0.1478, 0.4262, 0.8907], ["C", "8c", 0.1686, 0.2838, 0.8132], ["C", "8c", 0.2329, 0.378, 0.9727], ["C", "8c", 0.2561, 0.1932, 0.4328], ["H", "8c", 0.0062, 0.4402, 0.7078], ["H", "8c", 0.0216, 0.3139, 0.6403], ["H", "8c", 0.0557, 0.1363, 0.9056], ["H", "8c", 0.0802, 0.0558, 0.1798], ["H", "8c", 0.122, 0.1732, 0.0638], ["H", "8c", 0.1419, 0.4816, 0.9204], ["H", "8c", 0.1778, 0.2285, 0.7824], ["H", "8c", 0.1887, 0.2303, 0.496], ["H", "8c", 0.2391, 0.1072, 0.9797], ["O", "4a", 0, 0, 0.375], ["S", "8c", 0.182, 0.0938, 0.6309]], "relaxed_in": "r²SCAN+rVV10", "starting_structure": "a measured one from the Crystallography Open Database"}, "values": {"sites": {"C1": {"Vzz_1e21_V_per_m2": 5.1, "asymmetry": 0.11}, "C2": {"Vzz_1e21_V_per_m2": 2.88, "asymmetry": 0.42}, "C3": {"Vzz_1e21_V_per_m2": 2.99, "asymmetry": 0.11}, "C4": {"Vzz_1e21_V_per_m2": 3.12, "asymmetry": 0.15}, "C5": {"Vzz_1e21_V_per_m2": 0.94, "asymmetry": 0.49}, "C6": {"Vzz_1e21_V_per_m2": 2.99, "asymmetry": 0.16}, "C7": {"Vzz_1e21_V_per_m2": 3.12, "asymmetry": 0.04}, "C8": {"Vzz_1e21_V_per_m2": -2.45, "asymmetry": 0.34}, "C9": {"Vzz_1e21_V_per_m2": 2.96, "asymmetry": 0.18}, "H1": {"Vzz_1e21_V_per_m2": 2.88, "asymmetry": 0.07, "isotope": "2H", "quadrupole_coupling_size_MHz": 0.199, "highest_NQR_line_MHz": 0.153}, "H2": {"Vzz_1e21_V_per_m2": 2.86, "asymmetry": 0.06, "isotope": "2H", "quadrupole_coupling_size_MHz": 0.197, "highest_NQR_line_MHz": 0.151}, "H3": {"Vzz_1e21_V_per_m2": 2.81, "asymmetry": 0.04, "isotope": "2H", "quadrupole_coupling_size_MHz": 0.194, "highest_NQR_line_MHz": 0.147}, "H4": {"Vzz_1e21_V_per_m2": 2.63, "asymmetry": 0.01, "isotope": "2H", "quadrupole_coupling_size_MHz": 0.181, "highest_NQR_line_MHz": 0.137}, "H5": {"Vzz_1e21_V_per_m2": 2.83, "asymmetry": 0.03, "isotope": "2H", "quadrupole_coupling_size_MHz": 0.195, "highest_NQR_line_MHz": 0.148}, "H6": {"Vzz_1e21_V_per_m2": 2.88, "asymmetry": 0.06, "isotope": "2H", "quadrupole_coupling_size_MHz": 0.199, "highest_NQR_line_MHz": 0.152}, "H7": {"Vzz_1e21_V_per_m2": 2.79, "asymmetry": 0.06, "isotope": "2H", "quadrupole_coupling_size_MHz": 0.193, "highest_NQR_line_MHz": 0.148}, "H8": {"Vzz_1e21_V_per_m2": 2.89, "asymmetry": 0.06, "isotope": "2H", "quadrupole_coupling_size_MHz": 0.2, "highest_NQR_line_MHz": 0.153}, "H9": {"Vzz_1e21_V_per_m2": 2.78, "asymmetry": 0.04, "isotope": "2H", "quadrupole_coupling_size_MHz": 0.192, "highest_NQR_line_MHz": 0.146}, "O": {"Vzz_1e21_V_per_m2": -17.3, "asymmetry": 0.27, "Vzz_axis": "at 90° to its shortest bond (to C)", "isotope": "17O", "quadrupole_coupling_size_MHz": 10.7, "highest_NQR_line_MHz": 3.16}, "S": {"Vzz_1e21_V_per_m2": -26.5, "asymmetry": 0.6, "isotope": "33S", "quadrupole_coupling_size_MHz": 44.4, "highest_NQR_line_MHz": 23.5}}}, "ground_state": {"method": "r²SCAN+rVV10", "program": "dft", "energy_above_hull_meV_per_atom": 147, "magnetic_order": "none"}, "notes_on_the_results": {"notes": ["By Löwdin's projections, O's p orbital along the axis of Vzz holds 1.85 electrons, and the two across it 1.45 each on average. These counts move charge from anions to cations, so they compare only between sites with like neighbours, and to about 0.03 electron. In our tests such counts followed large changes of a gradient, but not always those of about 10%."]}, "run_times": {"this_property": ["r²SCAN+rVV10 single point with electric field gradients (76 atoms, 48 k-points): 30 s on 16 vCPUs (AMD EPYC).", "r²SCAN+rVV10 single point (76 atoms, 48 k-points): 45 s on 16 vCPUs (AMD EPYC).", "Together these used 20 vCPU-minutes."]}}